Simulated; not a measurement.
{"formula": "SnGe2Te4", "space_group": "C2/m", "property": "relaxed structure and formation energy", "method": {"name": "r²SCAN+rVV10", "program": "dft"}, "notes": ["A learned potential took the relaxation's first steps, and DFT finished it. No distortion of lower symmetry was looked for, except any that an order of spins or orbitals brings, so the crystal may be unstable against one.", "The values with spin–orbit coupling rest on a further run, with no atom moved. All the others leave it out.", "The hull is built from a list of measured and predicted phases of these elements, in the same method. Most of those were relaxed by a learned potential and then loosely by DFT, which in a few left the potential's cell as it was.", "The states at the Fermi level are averaged over about 0.1 eV.", "A label such as Te1 counts that element's sites, in the structure's order.", "The formation energy is relative to grey Sn, diamond Ge and trigonal Te.", "Our list of phases has no other structure of this formula, so none was compared."], "values": {"formation_energy_eV_per_atom": -0.07, "energy_above_hull_meV_per_atom": 65, "cohesive_energy_eV_per_atom": 3.16, "band_gap_eV": 0.0, "states_at_fermi_level_per_eV_per_atom": 0.37, "unenhanced_sommerfeld_coefficient_mJ_per_K2_per_mol_of_atoms": 0.88, "density_g_per_cm3": 6.19, "volume_Å3_per_atom": 29.66, "magnetic_order": "none", "formation_energy_with_spin_orbit_eV_per_atom": -0.067, "band_gap_with_spin_orbit_eV": 0.0, "states_at_fermi_level_with_spin_orbit_per_eV_per_atom": 0.38, "dimensions_of_bonding": 3, "is_polar": false, "nearest_neighbours_Å": {"Ge–Te": 2.82, "Sn–Te": 3.01}, "neighbours": {"Sn": "6 Te (4 at 3.01 and 2 at 3.06 Å) [SnTe₆ octahedron, angles 85 to 95°]", "Ge": "6 Te at 2.82 to 3.05 Å [GeTe₆ octahedron, angles 84 to 97°]", "Te1": "3 Ge (2 at 2.82 and 1 at 2.84 Å) and 1 Sn at 3.06 Å", "Te2": "2 Sn at 3.01 Å and 3 Ge (1 at 3.04 and 2 at 3.05 Å)"}, "shortest_distances_of_other_pairs_Å": {"Sn–Ge": 3.61, "Ge–Ge": 3.76}, "lowest_mixture_of_other_formulas": [{"formula": "SnGeTe3", "space_group": "P-31m", "share_of_atoms": 0.714, "formation_energy_eV_per_atom": -0.161, "structure_is_from": "Alexandria"}, {"formula": "GeTe", "space_group": "R-3m", "share_of_atoms": 0.286, "formation_energy_eV_per_atom": -0.069, "structure_is_from": "Alexandria"}], "energy_above_that_mixture_meV_per_atom": 65}, "structure": {"cell": {"a": 15.863, "b": 4.075, "c": 7.156, "beta": 116.18}, "sites": [["Sn", "2a", 0, 0, 0], ["Ge", "4i", 0.253, 0, 0.2823], ["Te", "4i", 0.1279, 0, 0.4687], ["Te", "4i", 0.3696, 0, 0.0403]], "relaxed_in": "r²SCAN+rVV10", "before_relaxation": {"source": "a calculated one from the Alexandria database", "space_group": "C2/m", "cell": {"a": 16.147, "b": 4.104, "c": 7.271, "beta": 116.38}, "sites": [["Sn", "2a", 0, 0, 0], ["Ge", "4i", 0.2503, 0, 0.2818], ["Te", "4i", 0.1289, 0, 0.4697], ["Te", "4i", 0.368, 0, 0.0381]]}}, "notes_on_the_results": {"notes": ["Through its 6 Te, Sn shares faces with 2 Ge, edges with 2 Sn, and corners with 12 Ge. Through its 6 Te, Ge shares a face with 1 Sn, edges with 6 Ge, and corners with 6 Sn.", "No moments survive from a start with parallel spins. The first, coarse run had moments, which died in the relaxation."], "on_the_method": {"known_error": "On compounds with a large volume per atom in our tests, it missed measured formation enthalpies by 0.06 eV per atom and volumes by 1.7% on average. Its competing phases and elements may have used any of our builds. Put on one zero, their energies agreed within 0.13 meV per atom in nine of ten, but about one magnetic run in fifty ended in another state."}}, "run_times": {"relaxation_and_ground_state": ["The learned potential PET-MAD, first guess at the structure, which DFT may not use (7 atoms): 18 s on 4 vCPUs (Intel Xeon).", "r²SCAN+rVV10 single point, 2 runs (7 atoms): 16 s (48 k-points, spin-polarised) and 24 s (160 k-points, light settings) on 4 vCPUs (Intel Xeon).", "r²SCAN+rVV10 single point (7 atoms, 160 k-points, spin-polarised, light settings): 14 s on 16 vCPUs (Intel Xeon).", "r²SCAN+rVV10 relaxation, 3 runs (7 atoms): from 27 s (432 k-points, 6 steps) to 49 s (200 k-points, spin-polarised, 9 steps) on 16 vCPUs (Intel Xeon), summing to 2.1 min.", "r²SCAN+rVV10 single point with band energies (7 atoms, 240 k-points, bands at 282 k-points): 9 s on 16 vCPUs (Intel Xeon).", "r²SCAN+rVV10 single point with density of states (7 atoms, 80 k-points, 640-point k-mesh for the density of states): 13 s on 16 vCPUs (Intel Xeon).", "r²SCAN+rVV10+SOC single point with density of states (7 atoms, 80 k-points, 640-point k-mesh for the density of states): 33 s on 16 vCPUs (Intel Xeon).", "Together these used 56 vCPU-minutes."]}}